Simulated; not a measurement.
{"formula": "Ti3SnO8", "space_group": "Immm", "property": "orbital make-up of the electronic states", "method": {"name": "r²SCAN, with Löwdin's projections of the states", "program": "our DFT code", "known_error": "In our tests on 61 crystals, our DFT code and VASP agreed within 0.05 eV on a centre and 1 point on a share nine times in ten, but another choice of orbitals often changes a share by 10 to 60% of itself, and typically moves a centre by 0.1 eV, or by 0.3 for an early metal's d and 0.7 for a metal's p."}, "notes": ["Our DFT code projects the states on free atoms' orbitals, made orthogonal by Löwdin's method, and our own script averages over energy, so counts and shares are approximate.", "A shell's centre is the mean energy of the middle 80% of its filled states, over all its element's atoms, and its marks are the means around their 10% and 90% points. Its count includes its share of the bonds, so a formally empty shell has one too.", "What a shell has below the lowest energy that is counted, as in the 2s bands of N, O and F, is left out, so its count can be short.", "Energies are from the valence-band top, and states are counted down to −12 eV, or −17 for Sn 5s. A shell may have gaps between its marks, so its centre is a mean and needn't be a level. Weight in a distant band can pull a mark far out, and the centre too.", "The shares of the highest filled and the lowest empty state are means over any states that are degenerate with them. Those within 0.3 eV can differ, since a flatter band nearby can outweigh that state.", "The rest of the states lies in shells that aren't named, such as most elements' outer s, or in no orbital, as between the atoms. Most metals' empty p shells aren't projected on, so their neighbours' counts and shares take in part of that weight.", "These states are calculated without spin–orbit coupling, which would split Sn 5p.", "The remaining notes are on the crystal's structure and ground state.", "Another structure of this formula, one from Alexandria in space group P2, lies 14 meV per atom below the crystal.", "The gap in r²SCAN is typically 20 to 30% too narrow, by our tests."], "structure": {"cell": {"a": 6.032, "b": 6.565, "c": 6.568}, "sites": [["Ti", "2a", 0, 0, 0], ["Ti", "4f", 0.2513, 0.5, 0], ["Sn", "2b", 0, 0.5, 0.5], ["O", "4i", 0, 0, 0.3072], ["O", "4j", 0.5, 0, 0.3105], ["O", "8n", 0.2384, 0.1997, 0]], "relaxed_in": "r²SCAN", "starting_structure": "an ordered model of a disordered alloy, made by putting other elements into a structure from the Materials Project or the Crystallography Open Database and relaxing it with the learned potential PET-OMat"}, "values": {"filled_shells": {"Ti 3d": {"electrons_per_atom": 1.9, "centre_eV": -3.56, "lower_mark_eV": -5.2, "upper_mark_eV": -1.6}, "Sn 5s": {"electrons_per_atom": 0.6, "centre_eV": -6.83, "lower_mark_eV": -7.2, "upper_mark_eV": -4.6}, "Sn 5p": {"electrons_per_atom": 0.8, "centre_eV": -4.44, "lower_mark_eV": -5.4, "upper_mark_eV": -2.3}, "O 2p": {"electrons_per_atom": 4.9, "centre_eV": -2.71, "lower_mark_eV": -5.0, "upper_mark_eV": -0.9}}, "shares_within_0.3_eV_of_the_valence_band_top_percent": {"O 2p": 98, "Ti 3d": 2, "the rest": 1}, "shares_within_0.3_eV_of_the_conduction_band_bottom_percent": {"Ti 3d": 85, "Sn 5s": 7, "O 2p": 6, "the rest": 2}, "shares_of_the_highest_filled_state_percent": {"O 2p": 97, "Ti 3d": 2}, "shares_of_the_lowest_empty_state_percent": {"Ti 3d": 79, "Sn 5s": 13, "O 2p": 4, "the rest": 4}}, "ground_state": {"method": "r²SCAN", "program": "our DFT code", "energy_above_hull_meV_per_atom": 37, "magnetic_order": "none"}, "run_times": {"this_property": ["Our DFT code, r²SCAN single point with density of states (12 atoms, 6×6×6 k-mesh, 13×13×13 k-mesh for the density of states): 13 s on 16 vCPUs (AMD EPYC)."]}}